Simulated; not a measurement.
{"formula": "MgNi2RuC", "space_group": "P4/mmm", "property": "electric field gradients and quadrupole couplings", "method": {"name": "r²SCAN", "program": "our DFT code", "known_error": "In our tests on 74 crystals, 83 quadrupole couplings of various elements lay typically 10% from the measured ones, and within 25% four times in five, though small ones can be far off."}, "notes": ["The gradients are for atoms at rest. Vzz is the tensor's principal value of largest size. A coupling is the size of eQVzz/h, for the isotope's tabulated quadrupole moment Q (Stone, IAEA, INDC(NDS)-0833, 2021).", "The gradient at Ni is less sure than the known error says. In our repeats of gradients over 0.3 × 10²¹ V/m² that passed our other checks, our DFT code's and VASP's sizes differed by over a quarter at 17 of 48 sites of Ni and 12 of 44 of Ir, against 4% of all others."], "caution": "Some of these results are doubtful; see the notes after them.", "structure": {"cell": {"a": 3.807, "c": 3.976}, "sites": [["Mg", "1a", 0, 0, 0], ["Ni", "2e", 0, 0.5, 0.5], ["Ru", "1c", 0.5, 0.5, 0], ["C", "1d", 0.5, 0.5, 0.5]], "relaxed_in": "r²SCAN", "starting_structure": "a calculated one from the Alexandria database"}, "values": {"sites": {"Mg": {"Vzz_1e21_V_per_m2": 1.26, "asymmetry": 0.0, "Vzz_axis": "along c", "isotope": "25Mg", "quadrupole_coupling_size_MHz": 6.07, "highest_NQR_line_MHz": 1.82}, "Ni": {"Vzz_1e21_V_per_m2": 4.65, "asymmetry": 0.57, "isotope": "61Ni", "quadrupole_coupling_size_MHz": 18.2, "highest_NQR_line_MHz": 9.59}, "Ru": {"Vzz_1e21_V_per_m2": -6.6, "asymmetry": 0.0, "isotope": "101Ru", "quadrupole_coupling_size_MHz": 73.5, "highest_NQR_line_MHz": 22.0}, "C": {"Vzz_1e21_V_per_m2": -0.83, "asymmetry": 0.0}}}, "ground_state": {"method": "r²SCAN", "program": "our DFT code", "energy_above_hull_meV_per_atom": 11, "magnetic_order": "none"}, "notes_on_the_results": {"notes": ["At Ni, Ru and C, a coarser mesh of k-points may change the gradient by up to a quarter, or by 0.04 × 10²¹ V/m² where it is small."]}, "run_times": {"this_property": ["Our DFT code, r²SCAN single point with electric field gradients, 2 runs (5 atoms): 18 s (3,136 k-points) and 36 s (6,750 k-points) on 4 vCPUs (AMD EPYC)."]}}